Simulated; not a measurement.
{"formula": "Tl2HgGeTe4", "space_group": "I-42m", "property": "lattice thermal conductivity", "of": {"temperature_K": 300}, "method": {"name": "the phonons' Boltzmann equation with three-phonon, four-phonon and isotope scattering, and wave-like tunnelling between branches, on forces from r²SCAN+rVV10", "program": "The DFT code, phono3py 4.13 and FourPhonon 1.3, with our own scripts for the force constants", "known_error": "In our tests near 300 K, some in PBEsol, crystals that were too anharmonic for this method or had imaginary modes came out at 0.3 to 4 times the measured value."}, "notes": ["Wavevectors q are in the reciprocal axes of the conventional cell.", "The vibrations are calculated without spin–orbit coupling, which can shift them with such heavy atoms.", "The remaining notes are on the crystal's structure and ground state.", "The ground state's two gaps alone don't show whether spin–orbit coupling has inverted the bands."], "caution": "Some of these results are doubtful; see the notes after them.", "structure": {"cell": {"a": 8.421, "c": 7.121}, "sites": [["Tl", "4c", 0, 0.5, 0], ["Hg", "2a", 0, 0, 0], ["Ge", "2b", 0, 0, 0.5], ["Te", "8i", 0.1749, 0.1749, 0.2763]], "relaxed_in": "r²SCAN+rVV10", "starting_structure": "a measured one from the Crystallography Open Database"}, "values": {"conductivity_W_per_m_K": null}, "ground_state": {"method": "r²SCAN+rVV10", "program": "dft", "energy_above_hull_meV_per_atom": 0, "magnetic_order": "none"}, "notes_on_the_results": {"notes": ["The conductivity isn't settled, since at 300 K the calculated widths of its phonons are on average 9.3% of their frequencies, and we trust this perturbation theory only up to 8%. The fitted force constants give no imaginary phonon.", "The solution itself came to 0.28 W/(m K), as a mean over directions. That and the figures below may be far off, and count as no values. In our tests, crystals that were too anharmonic mostly came out at 0.4 to 0.9 times their measured conductivities, but CuI at 4 times. The force constants were fitted to the forces in 140 randomly displaced supercells, without the long-range forces of Born charges, for which the crystal's gap in r²SCAN+rVV10 is too narrow.", "By direction, the solution came to 0.22 W/(m K) in the plane of a and b, and 0.40 along c.", "The heat capacity is 1.29 MJ/(m³ K). In displacements as large as classical thermal motion's, the cubic forces are 23% of the harmonic ones. The strongest bonds set that figure, which says little of a loosely held atom. Over all the modes, most of which carry little heat, the phonons' widths are on average 9.3% of their frequencies. Four-phonon collisions make 31% of the scattering of those that carry the heat.", "Half of the heat is carried by phonons below 23 cm⁻¹, and nine tenths below 70, in a spectrum that reaches 220 and whose widest gap runs from 141 to 209. Half is carried by free paths of over 2.6 nm, in modes that hold 1.6% of the heat capacity. Half is carried by phonons that are faster than 1.0 km/s, and half by those that live longer than 3.1 ps. These medians follow whichever modes still carry the heat, so more scattering can raise them.", "By frequency, in steps of 10 cm⁻¹ from zero, the shares of the heat are 19, 28, 15, 8, 10, 6, 4, 5 and 3%, with 3% above 90. By branch, counted from the lowest at each wavevector, the first 6 carry 16, 22, 16, 3, 6 and 3%, and the other 18 together 33%.", "These are the 8 modes with the largest shares of the heat on this mesh of 1,458 wavevectors, each with its number of equivalent wavevectors, its frequency, speed and lifetime, and their joint share: branch 3 at q = (1/9, 0, 1/9), ×8, 16 cm⁻¹, 2.2 km/s, 9.3 ps, 3.4%; branch 2 at q = (1/9, 0, 0), ×4, 6 cm⁻¹, 1.2 km/s, 48 ps, 2.8%; branch 3 at q = (0, 0, 1/9), ×2, 14 cm⁻¹, 2.6 km/s, 17 ps, 2.7%; branch 2 at q = (1/9, 0, 1/9), ×8, 9 cm⁻¹, 1.3 km/s, 23 ps, 2.7%; branch 1 at q = (1/9, 0, 0), ×4, 5 cm⁻¹, 1.2 km/s, 49 ps, 2.6%; branch 3 at q = (1/9, 0, 0), ×4, 9 cm⁻¹, 2.1 km/s, 14 ps, 2.4%; branch 1 at q = (1/9, 0, 1/9), ×8, 9 cm⁻¹, 1.2 km/s, 22 ps, 2.3%; branch 2 at q = (1/9, 1/9, 1/9), ×8, 11 cm⁻¹, 1.3 km/s, 19 ps, 2.0%. The modes nearest Γ also stand for the longer waves that the mesh misses, so their shares, and those of the lowest frequencies, depend on the mesh. The four-phonon rates are sampled at random, so the lifetime and share of a mode that is scattered mostly that way can be far off.", "It would be 40% higher without four-phonon scattering, the same with one isotope of each element, and the same by relaxation times, which treat every collision as resisting the flow. Tunnelling between modes gives 27% of it, or 0.08 W/(m K), which is left out of the shares of the heat above. Our own correction for the longest sound waves, which phono3py's mesh samples poorly, gives 8% of the conductivity. In grains of 100 nm, whose walls scatter every phonon, it is 0.26 W/(m K), or 93% as much. That includes 0.08 W/(m K) of tunnelling, which was calculated again with the walls' scattering added to the modes' widths. Of the heat in those grains, tunnelling aside, half is carried below 27 cm⁻¹ and nine tenths below 72, and the lowest three branches carry 49%. With tunnelling, the conductivity within such a grain is 0.20 W/(m K) along a, 0.20 along b and 0.37 along c. Tunnelling isn't calculated again for the mean values without four-phonon scattering and with one isotope of each element, but is held at 0.08 W/(m K).", "By the fitted force constants, the lowest optical mode at Γ is 22 cm⁻¹, moving the atoms mostly perpendicular to c, with 57% of its kinetic energy on Tl, 29% on Hg and 14% on Te; and the lowest mode of the waves that double the cell, at the zone-boundary point q = (0, 0, 1), is 18 cm⁻¹, moving the atoms mostly along c, with 96% of its kinetic energy on Tl. Under 40 cm⁻¹ the fit can be off by tens of cm⁻¹, and can hide a weak instability. A mode can be low because its atoms are heavy, so these shares needn't show which atom is held most loosely.", "At 300 K its phonons are strongly damped. Heat then also shifts their frequencies, which is left out, and can change the value by a third or more.", "A separate calculation of its harmonic spectrum, by frozen waves, found no imaginary mode at its own wavevectors.", "The remaining notes are on the crystal's structure and ground state.", "In r²SCAN+rVV10, a gap as narrow as this crystal's is often half the real one, or less."]}, "run_times": {"this_property": ["Drawing of randomly displaced supercells: 1 s on 4 vCPUs (AMD EPYC).", "r²SCAN+rVV10 single point, 144 runs: from 12 s (24 atoms, 18 k-points) to 52 s (40 atoms, 36 k-points) on 16 vCPUs, summing to 62 min.", "phono3py and FourPhonon, phonon Boltzmann transport with three-phonon scattering and randomly sampled four-phonon processes, after a fit of force constants to given forces (8 atoms, 1,458 three-phonon q-points): 5.0 min on 16 vCPUs (AMD EPYC).", "Together these used 18 vCPU-hours."]}}